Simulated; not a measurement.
{"step": "CHCHCHCHCH* + O* → CHCHCHCHC* + OH*", "face": "Rh(111)", "about": "Part of a network of reactions for the thermal atomic layer deposition of Rh on itself. The slab was cut from the crystal at rev-vdW-DF2's lattice (a = 3.811 Å), and is 6.6 Å thick, with its lowest 50% of atoms held. In rev-vdW-DF2's tests of this slab with Cl, CO and an adatom, a finer k-mesh than the energies' moved an energy of adsorption by up to 0.01 eV (0.6%), a wider cell (where the site was the same) by 0.04 eV (2.1%), and more held layers by 0.06 eV (3.0%), where the percentages are of those energies' mean size. The clean slab has no moment in rev-vdW-DF2, but r²SCAN+rVV10 has a magnetic state that is 3 meV an atom lower, which isn't used.", "method": "Plane-wave PAW DFT in our DFT code. rev-vdW-DF2 made the structures and vibrations, from starts that learned potentials proposed, and r²SCAN+rVV10, optB88-vdW and RPBE are single points on those structures. optB88-vdW is close kin to rev-vdW-DF2, so their agreement shows little, and RPBE has no dispersion, so it binds large fragments too weakly. A star marks what is adsorbed. Each fragment is alone in its cell on a clean face, where a film that grows is crowded and rough. Energies are electronic, with no zero-point energy unless they say so. The slab is Rh64, with its lowest 32 atoms held, in a cell of 1.01 nm² by 22.5 Å, with a dipole correction. Its k-mesh is 2×2 shifted for structures and 3×3 shifted for energies, which are extrapolated from a Gaussian smearing of 0.2 eV. Each energy had a search for lower electronic states. rev-vdW-DF2's also tested for a magnet, and the other methods have spin only where it found one. Wavenumbers are with the slab held still, so by the reduced mass the stretch of a bond to one of its atoms is too low, by up to about half where that atom is much the lighter. Reactants and products are each at their lowest found, and apart, from runs that aren't among those timed here. Atoms count as bonded within 1.22 times the sum of their covalent radii plus 0.1 Å, and hollows of different stacking aren't told apart.", "search": "The learned potential PET-MAD began 18 scans and 40 guesses with the bonds half made, and refined the lowest, which it also tried at 24 other places. Another learned potential climbed from 32 copies of the lowest tops. DFT tried 3 of the lowest paths, and a lower one may exist. Moves between sites and conformers are taken to be faster than the step. One calculator jumped between all these structures, which is the likely cause of any warning on its trajectory's energy.", "known_errors": ["Against 15 barriers of small molecules on Ru, Rh, Ir and NiAl, derived from measurements (three are those of functionals that match molecular beams, one of them RPBE), the mean absolute error was 0.41 eV (46% of the mean size) in rev-vdW-DF2, 0.50 (55%) in r²SCAN+rVV10, 0.35 (39%) in optB88-vdW and 0.16 (18%) in RPBE. On average rev-vdW-DF2 put the 7 from the gas 0.56 eV (77%) too low, the 5 splittings on the surface 0.29 eV (31%) too low and the 3 recombinations 0.28 eV (22%) too high. In rev-vdW-DF2, 29 differences between them of over 0.2 eV (0.87 on average) were 58% off, and 86% had the right sign. So rev-vdW-DF2 missed our pass mark (0.2 eV and 25%, with differences under 50% off and 85% right in sign). RPBE met it. Trends between faces are barely tested. No measured case had a halogen, a precursor or a large ligand, or was on Mo or a silicide.", "A random 162 steps were searched again on PET-MAD alone, about three times as hard and from another seed. In rev-vdW-DF2 its top was over 0.1 eV lower (about 14% of a typical barrier) in 24, and that much higher in 11. Only 10 of the lower ones were converged saddles that lead to the products, and those were at most 0.5 eV lower.", "As a test of the program alone, VASP made r²SCAN+rVV10 single points on the same structures for 1099 steps of smaller fragments without spin. Its barriers differed from our DFT code's by a mean 0.004 eV (0.6% of their mean size), and by at most 0.03."], "outcome": "The top is a saddle that was converged on DFT's forces, with a negative curvature along its mode. DFT relaxations from its two sides gave the structures before and after it. Those could stop at 0.05 eV/Å, so either may be a shelf and no true minimum.", "top_above_the_reactants_eV": {"rev-vdW-DF2": 1.29, "r²SCAN+rVV10": 1.36, "optB88-vdW": 1.34, "RPBE": 1.34, "range": "0.07 eV, 5% of their mean size (0.07 eV without RPBE)"}, "reaction_energy_eV": {"rev-vdW-DF2": 0.04, "r²SCAN+rVV10": -0.03, "optB88-vdW": 0.05, "RPBE": 0.07, "range": "0.10 eV, of values near zero (0.08 eV without RPBE)", "signs": "too near zero to tell"}, "rates": {"about": "By transition-state theory, at kT/h over the highest in free energy of the top and the two sides, with no tunnelling, diffusion or count of equivalent paths. Where two fragments meet, a constant is per site, and is to be multiplied by both coverages. The adsorbate's atoms vibrate harmonically on a rigid slab, with imaginary modes and those under 50 cm⁻¹ raised to that, which understates the entropy of what is loosely bound.", "°C": [200, 300, 400], "forward": {"rev-vdW-DF2_zero_point_change_to_the_top_eV": -0.15, "rev-vdW-DF2_prefactor_over_the_top_at_300_°C_per_s": "1.2e+13", "log10_rate_constant_per_s": {"rev-vdW-DF2": [0.9, 3.1, 4.6], "r²SCAN+rVV10": [0.1, 2.4, 4.1], "optB88-vdW": [0.3, 2.6, 4.2], "RPBE": [0.3, 2.6, 4.2], "range": [0.8, 0.7, 0.5], "range_without_RPBE": [0.8, 0.7, 0.5]}}, "backward": {"rev-vdW-DF2_zero_point_change_to_the_top_eV": -0.15, "rev-vdW-DF2_prefactor_over_the_top_at_300_°C_per_s": "5.6e+12", "log10_rate_constant_per_s": {"rev-vdW-DF2": [1.0, 3.1, 4.5], "r²SCAN+rVV10": [-0.5, 1.8, 3.5], "optB88-vdW": [0.6, 2.7, 4.2], "RPBE": [0.8, 2.9, 4.4], "range": [1.5, 1.3, 1.0], "range_without_RPBE": [1.5, 1.3, 1.0]}}}, "in_rev-vdW-DF2": {"apart": {"CHCHCHCHCH*": "C to 3 Rh; C to 1 Rh (×3); C to 2 Rh", "O*": "O to 3 Rh", "CHCHCHCHC*": "C to 3 Rh; C to 1 Rh (×3); C to 2 Rh", "OH*": "O to 3 Rh"}, "along_the_path": {"before": {"eV_against_the_top_on_the_structures_mesh": -1.11, "parting_C9–H10_Å": 1.1, "forming_H10–O11_Å": 2.38, "bonded": "C to 2 Rh; C to 1 Rh (×3); C to 3 Rh; O to 3 Rh"}, "top": {"eV_against_the_top_on_the_structures_mesh": 0.0, "parting_C9–H10_Å": 1.42, "forming_H10–O11_Å": 1.29, "bonded": "C to 2 Rh; C to 1 Rh (×3); C to 3 Rh; H to 1 Rh; O to 3 Rh"}, "after": {"eV_against_the_top_on_the_structures_mesh": -1.11, "parting_C9–H10_Å": 2.83, "forming_H10–O11_Å": 0.98, "bonded": "C to 2 Rh; C to 1 Rh (×3); C to 3 Rh; O to 2 Rh"}}, "at_the_top": {"bonds_to_the_slab_Å": {"C1–Rh(s)": [2.03, 2.06], "C3–Rh(s)": [2.17], "C5–Rh(s)": [2.25], "C7–Rh(s)": [2.15], "C9–Rh(s)": [1.98, 2.12, 2.19], "H10–Rh(s)": [2.01], "O11–Rh(s)": [2.02, 2.17, 2.21]}, "own_bonds_Å": {"C1–C3": 1.46, "C3–C5": 1.43, "C5–C7": 1.47, "C7–C9": 1.43}, "bader_charge_e": -1.04, "bader_charges_e": {"C1": -0.2, "C3": -0.07, "C5": -0.06, "C7": -0.06, "C9": -0.43, "O11": -0.86}, "work_function_eV": {"clean": 5.43, "with_it": 4.71}, "d_band_centre_of_the_bonded_atoms_when_clean_eV": -1.77, "largest_move_of_a_slab_atom_Å": 0.21, "wavenumbers_cm-1": "1721i 155 197 261 271 301 314 394 410 441 472 489 543 555 670 769 789 807 880 899 917 1000 1072 1136 1155 1261 1324 1341 1374 2948 3007 3023 3063", "structure_Å": "C1 0.00 0.00 1.67; H2 0.77 -0.31 2.39; C3 -1.14 0.76 2.15; H4 -0.95 1.70 2.69; C5 -2.47 0.23 2.26; H6 -3.21 0.83 2.79; C7 -2.78 -1.20 2.12; H8 -3.55 -1.60 2.78; C9 -1.86 -2.07 1.44; H10 -1.20 -3.26 1.84; O11 -0.53 -4.30 1.48; Rh(s) 0.74 1.00 0.07; Rh(s) -0.55 -1.30 0.17; Rh(s) -2.04 1.03 0.19; Rh(s) -3.38 -1.32 0.06; Rh(s) -2.04 -3.67 0.06; Rh(s) -0.64 -5.99 0.06; Rh(s) 0.77 -3.67 0.06"}}, "run_times": ["a search for a fragment's poses with the learned potential PET-MAD (74 atoms): 489 s on 16 vCPUs (AMD EPYC).", "a search for a step's saddles with the learned potential PET-MAD (75 atoms): 1,360 s on 16 vCPUs (AMD EPYC).", "rev-vdW-DF2 search for a saddle and its ends in our DFT code, with the learned potential PET-MAD choosing the steps (75 atoms): 754 s on 16 vCPUs (AMD EPYC).", "rev-vdW-DF2 relaxation of a slab in our DFT code (64 atoms): 27 s on 16 vCPUs (AMD EPYC).", "rev-vdW-DF2 single point on a slab in our DFT code, with a search for lower electronic states, 3 runs (64 to 75 atoms): 21 to 351 s each on 16 vCPUs (AMD EPYC).", "r²SCAN+rVV10 single point on a slab in our DFT code, with a search for lower electronic states, 2 runs (64 to 75 atoms): 103 to 212 s each on 16 vCPUs (AMD EPYC).", "optB88-vdW single point on a slab in our DFT code, with a search for lower electronic states, 2 runs (64 to 75 atoms): 43 to 70 s each on 16 vCPUs (AMD EPYC).", "RPBE single point on a slab in our DFT code, with a search for lower electronic states, 2 runs (64 to 75 atoms): 26 to 53 s each on 16 vCPUs (AMD EPYC).", "searches for saddles and their ends with a learned potential, and not DFT (75 atoms): 15 s on one shared H100.", "rev-vdW-DF2 force constants of an adsorbate by finite differences in our DFT code, 2 runs (75 atoms): 453 to 562 s each on 16 vCPUs (AMD EPYC)."]}